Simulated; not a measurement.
{"formula": "AlS", "space_group": "Imm2", "property": "refractive index and optical absorption", "method": {"name": "r²SCAN by independent particles, moved to HSE06's gap, without excitons, local fields, phonons or spin–orbit coupling", "program": "dft", "known_error": "In our tests on 54 crystals with direct gaps over 1.2 eV, it missed the refractive index measured below the gap by 3% on average, while Abbe numbers were about a quarter too high, and absorption near the edge was often only half the measured."}, "notes": ["The onsets share the error of HSE06's gap. In our tests on 150 semiconductors to which it gave 1 to 4 eV, HSE06 missed the measured gap by 0.3 eV on average, and was up to about 1 eV too narrow in ionic ones.", "Coordinates of k are in the reciprocal axes of the conventional cell.", "The remaining notes are on the crystal's structure and ground state.", "The gap in r²SCAN is typically 20 to 30% too narrow, by our tests."], "caution": "Some of these results are doubtful; see the notes after them.", "structure": {"cell": {"a": 3.609, "b": 8.693, "c": 5.971}, "sites": [["Al", "4d", 0, 0.1493, 0], ["S", "4d", 0, 0.2081, 0.3846]], "relaxed_in": "r²SCAN", "starting_structure": "a calculated one from the Alexandria database"}, "values": {"refractive_index_at_long_wavelengths": 2.29, "electronic_permittivity": 5.25, "refractive_index_at_589_nm": 2.43, "refractive_index_at_589_nm_by_polarisation": {"along a": 2.4, "along b": 2.44, "along c": 2.44}, "birefringence_at_long_wavelengths": 0.021, "birefringence_at_589_nm": 0.038, "abbe_number": null, "onset_of_direct_absorption_at_1_per_μm_eV": 3.07, "onset_above_band_gap_eV": 0.84, "onset_of_direct_absorption_at_10_per_μm_eV": 3.64, "direct_absorption_at_589_nm_per_μm": 0, "efficiency_of_an_ideal_solar_cell_0.5_μm_thick_by_direct_absorption_percent": 2.5}, "ground_state": {"method": "r²SCAN", "program": "dft", "energy_above_hull_meV_per_atom": 74, "magnetic_order": "none"}, "notes_on_the_results": {"notes": ["Every transition is moved up by 0.43 eV, which makes the least direct gap 3.03 eV, as in HSE06. The band gap in HSE06 is 2.23 eV, and without phonons nothing is absorbed between the two.", "The transition across r²SCAN's least direct gap, at a point near k = (0, 0.7, 0), is allowed: its Kane energy 2|p|²/m is 1.40 eV, as a mean over polarisations (0.00 along a, 3.1 along b and 1.1 along c).", "Some polarisation reaches 1 per μm at 3.04 eV, and at 3.56 eV all of them do, a spread of 0.52 eV. By axis, it is first reached at 3.56 eV along a, 3.04 eV along b and 3.09 eV along c.", "Up to 10 eV, the mean ε₂, smoothed by 0.1 eV, has peaks of 6.3 at 3.9 eV and 10 at 7.1 eV.", "The mean index rises by 0.1206 from 656 to 486 nm, for an Abbe number of 11.8, which doesn't count, since with phonons the crystal would absorb some of that light across its indirect gap.", "Sunlight (AM1.5G) offers 10.0 mA/cm² above the band gap of 2.23 eV, of which a film 500 nm thick on a mirror, with no reflection at its front, absorbs 1.4 by direct transitions. With only the radiative loss of a perfect absorber with that gap, a film's efficiency would be 2.5%. With so indirect a gap a real film also absorbs with a phonon's help, as silicon does, and could be far more efficient.", "The remaining notes are on the crystal's structure and ground state.", "Another structure of this formula, one built by analogy with a form of GaS, in space group P6_3/mmc, lies 56 meV per atom below the crystal."]}, "run_times": {"this_property": ["HSE06 single point with band energies (4 atoms, 128 k-points, bands at 3 k-points): 11 s on 16 vCPUs (Intel Xeon).", "r²SCAN single point with independent-particle optics (4 atoms, 192 k-points, 96-point k-mesh for the optics, 28 bands, k·p interpolation between the k-points): 22 s on 4 vCPUs (Intel Xeon).", "r²SCAN single point with independent-particle optics (4 atoms, 192 k-points, 1 k-point for the optics, 9 empty bands): 8 s on 4 vCPUs (Intel Xeon).", "Together these used 4.9 vCPU-minutes."]}}